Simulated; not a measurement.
{"material": "amorphous SiO₂/largely crystalline HfO₂ with an oxide layer of 75% Nb and 25% Sn", "family": "dipole layers between amorphous silica and largely crystalline hafnia", "design": {"dopant": "Nb", "codopant": "Sn", "share": 25}, "added_cations_1e14_per_cm2": {"Nb": 5.44, "Sn": 1.81}, "method": "Learned potentials made this structure. NEP89 quenched the two films, and PET-MAD relaxed them, and then, with every mass set to 25 u, melted the middle of the stack at 5000 K, held it at 3200 K for 4.5 ps, cooled it to 1400 K in 9 ps and then to 100 K, and relaxed it. r²SCAN at 500 eV (PAW, Γ point, dipole correction) then relaxed it for up to 12 steps, towards 0.12 eV/Å. Atoms tagged 0 stayed where the potentials put them, and those tagged 2 moved as one body. The undoped stacks' and crystalline oxides' values were calculated beforehand in the DFT code, with the same PAW files. A threshold shift is the vacuum step of a blank, which is the same stack with a layer of HfO₂, less this stack's.", "check_against_measurements": "This method missed its check: for six elements, differences between mean shifts were 0.32 V off, where 0.25 was allowed and predicting no change gives 0.44. That supports a large change's direction, and not its size. The other quantities are unchecked. No measured shift was compared for Nb. No measured shift was compared for Sn.", "limits": "There is no silicon channel, gate metal or fixed charge, and the layer was put at the interface by hand. The potentials have no explicit long-range electrostatics. PET-MAD's energies favour large dipoles more than r²SCAN's do, so it probably exaggerates differences between layers. The slab's free faces can set its gap. The melt's height is fixed by an assumed volume for each oxide, which the added thickness mostly repeats.", "note": "This is one small glass. Its step scatters from glass to glass by 0.6 to 1.2 V, depending on the layer, so only the mean of many is a prediction. A state's shares are as the DFT code divides it among the atoms, and another division would give other shares.", "zero_of_the_shifts": "The blank only adds HfO₂ to HfO₂, which should shift nothing, yet its vacuum step lies 0.26 ± 0.05 V from that of the stack with no layer, for an unknown cause. So the zero of these shifts is unsure by about that much, and those from the blank were mostly more negative than the measured ones. This layer's mean shift is negative from the blank and positive from the stack with no layer, so the calculation doesn't show which way it moves a threshold.", "threshold_shift_of_all_cells_V": {"mean": -0.261, "standard_error": 0.077, "cells": 123, "mean_from_the_stack_with_no_layer": 0.012}, "r2SCAN": {"vacuum_step_hafnia_less_silica_eV": -1.02, "slab_gap_eV": 3.034, "highest_filled_state_shares": {"O": 0.95, "Si": 0.0, "Hf": 0.05, "Nb": 0.0, "Sn": 0.0}, "lowest_empty_state_shares": {"O": 0.31, "Si": 0.03, "Hf": 0.0, "Nb": 0.65, "Sn": 0.01}, "threshold_shift_V": -0.319, "largest_force_left_eV_per_angstrom": 0.094, "dopants": {"Nb": {"effective_coordination_number": 4.68, "oxygen_bond_angstrom": 1.919, "share_of_its_oxygens_on_Si": 0.31, "share_of_its_oxygens_on_Hf": 0.5}, "Sn": {"effective_coordination_number": 4.42, "oxygen_bond_angstrom": 1.984, "share_of_its_oxygens_on_Si": 0.22, "share_of_its_oxygens_on_Hf": 0.56}}, "Si_O_Si_bridges": 43, "oxygens_on_one_Si": 10, "O_O_bonds": 0}, "structure_from_the_learned_potentials": {"cell_angstrom": [10.5, 10.5, 30.0], "elements": "O Si O O O O Si O O O Si O O O Si O O Si O Si O Si O O O Si O Si Si O Si Si O O O O Si O O O O O Si O O O O O Si Si Si Si O O O O O O O O Si O O Si Si Si O O Si O Si O Hf O O O Hf Hf Hf O O O Hf Hf O O O Hf Hf O O Hf O O O O Hf O O Hf Hf Hf O O O O O O Hf O Hf O O O O O Hf O Hf Hf O Hf O Hf O O O O O O Hf O Hf O O O O O Hf Hf O O O O Nb Nb O O Sn O O O O O O Sn O O O O O O O Nb O O O Nb Nb Nb O", "tags": "101011110110010110111010100010111101110000100001001010100100000101101100222222211122122112121111122112221122211121212121212121212211221212111211111111111111111111111111111", "positions_angstrom": [[6.132, 7.405, 10.954], [9.276, 6.598, 8.95], [0.926, 10.224, 9.989], [2.996, 5.014, 5.233], [6.385, 1.862, 11.295], [0.201, 7.76, 12.26], [9.815, 4.149, 12.899], [5.58, 8.963, 12.899], [1.563, 6.036, 6.964], [8.949, 6.454, 10.539], [0.06, 0.603, 11.106], [9.256, 2.443, 7.518], [2.486, 1.594, 8.958], [5.953, 3.045, 13.705], [8.118, 1.306, 7.407], [6.952, 9.882, 10.787], [4.163, 5.849, 11.719], [5.619, 5.34, 8.504], [3.116, 0.096, 11.334], [2.491, 0.203, 9.825], [8.394, 3.459, 13.263], [3.418, 9.474, 7.487], [2.458, 5.218, 13.272], [8.483, 7.932, 8.432], [4.701, 0.943, 13.217], [4.455, 5.193, 5.936], [5.246, 6.572, 5.574], [1.819, 4.564, 6.301], [5.302, 2.245, 12.482], [4.248, 5.209, 7.594], [3.196, 4.569, 11.962], [0.832, 3.47, 10.426], [0.434, 3.437, 13.784], [10.099, 4.067, 11.287], [0.328, 7.123, 8.897], [8.128, 8.078, 12.452], [6.744, 8.635, 11.8], [2.156, 4.326, 10.766], [0.644, 3.569, 8.805], [4.739, 2.2, 7.65], [10.146, 8.079, 6.523], [4.772, 8.794, 6.912], [9.286, 6.98, 12.057], [6.522, 4.073, 7.985], [7.016, 1.912, 6.373], [3.622, 9.763, 9.09], [6.17, 6.789, 8.032], [4.07, 3.196, 11.997], [5.922, 2.996, 6.894], [5.887, 7.631, 6.659], [7.408, 0.902, 10.416], [8.675, 8.676, 7.006], [0.936, 1.972, 11.048], [8.685, 10.321, 7.055], [9.01, 0.956, 10.768], [0.257, 4.085, 6.198], [2.465, 3.141, 6.822], [9.45, 5.743, 13.096], [2.119, 8.528, 7.34], [7.323, 1.287, 8.822], [10.026, 3.853, 7.651], [3.101, 0.407, 6.754], [5.366, 3.873, 5.634], [5.731, 5.925, 11.403], [0.922, 7.451, 7.403], [7.051, 4.212, 13.725], [6.623, 5.357, 12.627], [9.201, 5.213, 8.052], [2.94, 6.689, 13.801], [5.777, 5.049, 10.059], [3.167, 1.871, 7.502], [7.318, 8.254, 6.169], [9.691, 2.526, 23.237], [8.336, 9.53, 24.698], [3.086, 6.026, 24.707], [8.336, 6.025, 24.699], [9.704, 6.025, 23.23], [7.035, 4.273, 24.336], [9.704, 9.527, 23.229], [9.398, 6.058, 21.11], [10.209, 9.436, 17.512], [6.893, 7.534, 18.665], [1.789, 7.775, 24.337], [7.041, 7.776, 24.329], [9.286, 7.937, 19.352], [8.278, 0.79, 22.747], [5.886, 2.528, 24.765], [9.168, 0.746, 16.86], [7.814, 7.97, 20.69], [3.028, 4.268, 22.756], [9.647, 4.414, 19.168], [1.781, 0.778, 24.344], [10.26, 0.902, 15.205], [4.215, 9.443, 21.153], [0.048, 2.394, 17.254], [9.292, 0.877, 19.037], [8.024, 0.888, 20.678], [0.634, 2.526, 24.767], [5.557, 4.273, 22.952], [3.159, 0.561, 20.583], [0.222, 2.633, 19.187], [4.452, 6.026, 23.235], [0.308, 4.273, 22.954], [5.896, 6.031, 24.757], [1.765, 9.457, 20.87], [2.288, 6.326, 17.204], [3.04, 7.778, 22.753], [5.556, 0.78, 22.953], [4.44, 2.527, 23.244], [9.588, 2.6, 21.046], [0.231, 9.684, 19.546], [4.234, 6.064, 21.126], [5.897, 9.524, 24.759], [3.791, 2.476, 21.064], [5.567, 7.778, 22.941], [4.234, 7.567, 19.103], [7.034, 0.779, 24.336], [1.956, 3.784, 18.972], [4.451, 9.528, 23.237], [8.377, 8.158, 17.332], [3.077, 2.529, 24.725], [2.891, 7.784, 20.598], [8.278, 4.267, 22.748], [3.079, 4.355, 20.641], [0.644, 6.029, 24.761], [5.1, 5.893, 17.181], [3.085, 9.529, 24.709], [1.356, 1.018, 19.644], [0.308, 0.78, 22.954], [3.027, 0.79, 22.758], [3.291, 4.535, 17.329], [4.391, 4.595, 19.159], [1.783, 4.273, 24.343], [8.328, 2.528, 24.716], [6.961, 9.724, 20.53], [0.318, 7.777, 22.944], [1.792, 7.284, 14.825], [8.291, 7.778, 22.743], [8.072, 4.274, 20.542], [0.042, 6.241, 19.458], [9.469, 9.649, 21.14], [0.644, 9.523, 24.76], [2.176, 3.89, 15.934], [2.876, 7.978, 12.752], [6.652, 3.805, 16.945], [3.574, 10.444, 16.888], [4.375, 6.565, 14.517], [4.812, 9.276, 16.0], [1.023, 2.408, 15.416], [7.712, 9.93, 16.891], [7.023, 2.578, 20.533], [1.299, 7.9, 19.001], [6.823, 6.074, 20.758], [7.077, 4.692, 15.276], [7.721, 2.332, 16.91], [5.467, 7.399, 15.908], [1.696, 5.956, 20.622], [10.334, 8.59, 15.112], [2.723, 1.314, 16.041], [2.229, 9.23, 16.993], [3.901, 0.387, 18.654], [10.068, 6.711, 17.293], [0.174, 10.385, 12.548], [5.508, 6.221, 19.274], [7.382, 7.354, 15.834], [4.915, 3.242, 16.865], [7.019, 4.665, 18.623], [1.108, 7.671, 16.732], [3.821, 9.812, 12.862], [0.824, 8.921, 13.638], [2.446, 10.011, 14.116]]}, "structure_after_r2SCAN": {"cell_angstrom": [10.5, 10.5, 30.0], "elements": "O Si O O O O Si O O O Si O O O Si O O Si O Si O Si O O O Si O Si Si O Si Si O O O O Si O O O O O Si O O O O O Si Si Si Si O O O O O O O O Si O O Si Si Si O O Si O Si O Hf O O O Hf Hf Hf O O O Hf Hf O O O Hf Hf O O Hf O O O O Hf O O Hf Hf Hf O O O O O O Hf O Hf O O O O O Hf O Hf Hf O Hf O Hf O O O O O O Hf O Hf O O O O O Hf Hf O O O O Nb Nb O O Sn O O O O O O Sn O O O O O O O Nb O O O Nb Nb Nb O", "tags": "101011110110010110111010100010111101110000100001001010100100000101101100222222211122122112121111122112221122211121212121212121212211221212111211111111111111111111111111111", "positions_angstrom": [[6.094, 7.672, 10.873], [9.276, 6.598, 8.95], [0.936, 10.337, 10.045], [2.996, 5.014, 5.233], [6.445, 2.181, 11.236], [0.192, 8.007, 12.097], [9.771, 4.423, 12.79], [5.592, 9.079, 12.988], [1.563, 6.036, 6.964], [8.898, 6.561, 10.524], [0.065, 0.798, 11.084], [9.256, 2.443, 7.518], [2.486, 1.594, 8.958], [5.934, 3.373, 13.653], [8.118, 1.306, 7.407], [6.879, 10.153, 10.913], [4.103, 6.12, 11.493], [5.619, 5.34, 8.504], [3.192, 0.215, 11.329], [2.524, 0.228, 9.844], [8.357, 3.792, 13.258], [3.418, 9.474, 7.487], [2.478, 5.507, 13.172], [8.483, 7.932, 8.432], [4.799, 1.213, 13.11], [4.455, 5.193, 5.936], [5.246, 6.572, 5.574], [1.819, 4.564, 6.301], [5.341, 2.563, 12.403], [4.248, 5.209, 7.594], [3.177, 4.84, 11.86], [0.799, 3.62, 10.421], [0.483, 3.774, 13.579], [10.004, 4.227, 11.178], [0.328, 7.123, 8.897], [8.125, 8.289, 12.386], [6.712, 8.831, 11.815], [2.09, 4.534, 10.722], [0.644, 3.569, 8.805], [4.739, 2.2, 7.65], [10.146, 8.079, 6.523], [4.772, 8.794, 6.912], [9.283, 7.215, 11.972], [6.522, 4.073, 7.985], [7.016, 1.912, 6.373], [3.622, 9.763, 9.09], [6.17, 6.789, 8.032], [4.084, 3.482, 11.916], [5.922, 2.996, 6.894], [5.887, 7.631, 6.659], [7.413, 1.104, 10.438], [8.675, 8.676, 7.006], [0.955, 2.148, 11.07], [8.685, 10.321, 7.055], [9.021, 1.149, 10.735], [0.257, 4.085, 6.198], [2.465, 3.141, 6.822], [9.478, 6.012, 13.03], [2.119, 8.528, 7.34], [7.323, 1.287, 8.822], [10.026, 3.853, 7.651], [3.101, 0.407, 6.754], [5.366, 3.873, 5.634], [5.693, 6.184, 11.3], [0.922, 7.451, 7.403], [7.006, 4.57, 13.668], [6.565, 5.684, 12.56], [9.201, 5.213, 8.052], [2.885, 6.975, 13.745], [5.852, 5.17, 10.063], [3.167, 1.871, 7.502], [7.318, 8.254, 6.169], [9.533, 3.292, 23.05], [8.178, 10.296, 24.51], [2.928, 6.792, 24.52], [8.178, 6.792, 24.512], [9.546, 6.791, 23.043], [6.877, 5.039, 24.149], [9.546, 10.293, 23.041], [9.247, 6.818, 20.933], [10.083, 10.137, 17.326], [6.789, 8.248, 18.474], [1.631, 8.542, 24.15], [6.883, 8.542, 24.141], [9.172, 8.677, 19.18], [8.12, 1.556, 22.56], [5.728, 3.294, 24.578], [9.01, 1.394, 16.703], [7.692, 8.71, 20.507], [2.87, 5.034, 22.569], [9.547, 5.146, 19.009], [1.623, 1.544, 24.157], [10.104, 1.518, 15.08], [4.076, 10.202, 20.953], [-0.087, 3.07, 17.081], [9.169, 1.59, 18.862], [7.886, 1.623, 20.496], [0.476, 3.292, 24.579], [5.399, 5.04, 22.765], [3.032, 1.311, 20.364], [0.081, 3.346, 19.001], [4.294, 6.792, 23.047], [0.15, 5.04, 22.767], [5.738, 6.797, 24.57], [1.636, 10.211, 20.675], [2.189, 6.93, 17.188], [2.882, 8.544, 22.566], [5.398, 1.546, 22.765], [4.282, 3.294, 23.056], [9.441, 3.334, 20.865], [0.098, 10.416, 19.36], [4.104, 6.829, 20.932], [5.739, 10.291, 24.571], [3.663, 3.218, 20.875], [5.409, 8.544, 22.753], [4.127, 8.331, 18.905], [6.876, 1.545, 24.148], [1.846, 4.466, 18.824], [4.293, 10.294, 23.049], [8.278, 8.82, 17.154], [2.919, 3.295, 24.538], [2.773, 8.541, 20.403], [8.12, 5.033, 22.561], [2.958, 5.1, 20.466], [0.486, 6.796, 24.574], [5.026, 6.566, 17.031], [2.927, 10.295, 24.521], [1.24, 1.751, 19.434], [0.15, 1.546, 22.766], [2.869, 1.556, 22.57], [3.183, 5.152, 17.204], [4.294, 5.31, 19.011], [1.625, 5.039, 24.156], [8.17, 3.294, 24.529], [6.834, 10.46, 20.324], [0.16, 8.543, 22.757], [1.727, 7.56, 14.754], [8.133, 8.544, 22.556], [7.944, 5.01, 20.365], [-0.076, 6.963, 19.31], [9.333, 10.404, 20.956], [0.486, 10.29, 24.572], [2.055, 4.464, 15.844], [2.824, 8.273, 12.711], [6.52, 4.441, 16.869], [3.514, 11.009, 16.642], [4.334, 6.853, 14.424], [4.646, 9.777, 15.594], [0.962, 2.933, 15.313], [7.571, 10.554, 16.652], [6.896, 3.318, 20.342], [1.181, 8.63, 18.834], [6.679, 6.825, 20.585], [6.996, 5.198, 15.157], [7.555, 2.958, 16.869], [5.441, 7.94, 15.621], [1.579, 6.692, 20.445], [10.373, 9.029, 14.991], [2.681, 1.861, 15.761], [2.149, 9.832, 16.8], [3.766, 1.01, 18.4], [9.966, 7.367, 17.183], [0.127, 10.631, 12.545], [5.376, 6.968, 19.099], [7.35, 7.932, 15.644], [4.791, 3.87, 16.773], [6.922, 5.384, 18.479], [1.034, 8.256, 16.611], [3.89, 10.088, 12.941], [0.871, 9.154, 13.478], [2.407, 10.337, 14.029]]}, "run_times": ["melt and quench of 2 cells with the learned potential PET-MAD, 64 runs (171 atoms): 3,361 to 6,929 s each on 4 vCPUs (AMD EPYC, Intel Xeon).", "r²SCAN relaxation, 128 runs (171 atoms): 155 to 892 s each on 16 vCPUs (AMD EPYC, Intel Xeon).", "HSE06 single point, 4 runs (171 atoms): 633 to 824 s each on 16 vCPUs (AMD EPYC, Intel Xeon)."]}